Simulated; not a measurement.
{"formula": "C2H9CoNO7P2", "space_group": "P-1", "property": "magnetic ground state among collinear orders", "method": {"name": "r²SCAN+U+rVV10 (U = 2.3 eV on Co)", "program": "dft", "known_error": "On oxides and halides with a U in our tests, it told rightly whether a magnet has a net moment or is an antiferromagnet in 158 of 184, missed measured ordered moments by 0.3 μB on average, and gave an order to 10 of 11 that really have none. Its competing phases and elements may have used any of our builds. Put on one zero, their energies agreed within 0.13 meV per atom in nine of ten, but about one magnetic run in fifty ended in another state."}, "notes": ["The moments are spins alone, and a site's is that within a sphere whose radius is about 0.4 of its atom's shortest bond.", "A label such as O3 counts that element's sites, in the structure's order.", "In our tests on oxides, the gap in r²SCAN with a U missed measured ones by 0.5 eV on average, and was about as often too wide as too narrow."], "caution": "Some of these results are doubtful; see the notes after them.", "values": {"magnetic_order": "antiferromagnetic", "kind_of_order_is_decided_in_this_method": true, "net_moment_μB_per_formula_unit": 0.0, "site_moments_μB": {"Co": [2.62, -2.62], "O3": [0.05, -0.05]}, "list_of_orders": [{"order": "the ground state's order (spins opposed in none of the Co–Co pairs at 3.21 Å, all at 4.79 Å, all at 7.01 Å and none at 7.88 Å)", "energy_meV_per_magnetic_atom": -1.6}, {"order": "spins opposed in none of the Co–Co pairs at 3.21 Å, all at 4.79 Å, none at 7.01 Å and none at 7.88 Å", "energy_meV_per_magnetic_atom": -1.6}, {"order": "spins opposed in none of the Co–Co pairs at 3.21 Å, all at 4.79 Å, all at 7.01 Å and all at 7.88 Å", "energy_meV_per_magnetic_atom": -1.6}, {"order": "spins opposed in none of the Co–Co pairs at 3.21 Å, all at 4.79 Å, none at 7.01 Å and all at 7.88 Å", "energy_meV_per_magnetic_atom": -1.6}, {"order": "spins opposed in all of the Co–Co pairs at 3.21 Å, none at 4.79 Å, none at 7.01 Å and none at 7.88 Å", "energy_meV_per_magnetic_atom": -0.9}, {"order": "parallel spins", "energy_meV_per_magnetic_atom": 0}]}, "structure": {"cell": {"a": 5.467, "b": 7.659, "c": 9.795, "alpha": 71.08, "beta": 82.51, "gamma": 87.78}, "sites": [["N", "2i", 0.2001, 0.1425, 0.3659], ["H", "2i", 0.0425, 0.1782, 0.3156], ["H", "2i", 0.1332, 0.7946, 0.0634], ["H", "2i", 0.1577, 0.1208, 0.476], ["H", "2i", 0.1979, 0.3886, 0.0365], ["H", "2i", 0.2404, 0.8438, 0.8415], ["H", "2i", 0.2599, 0.1509, 0.0605], ["H", "2i", 0.2846, 0.0297, 0.3446], ["H", "2i", 0.3139, 0.2579, 0.3307], ["H", "2i", 0.4883, 0.3205, 0.968], ["Co", "2i", 0.1688, 0.6361, 0.3637], ["C", "2i", 0.1943, 0.3181, 0.8428], ["C", "2i", 0.2909, 0.2917, 0.9864], ["P", "2i", 0.2843, 0.5464, 0.71], ["P", "2i", 0.2887, 0.1424, 0.7552], ["O", "2i", 0.0744, 0.6825, 0.1415], ["O", "2i", 0.1051, 0.1583, 0.648], ["O", "2i", 0.1303, 0.5579, 0.5864], ["O", "2i", 0.2093, 0.6963, 0.7767], ["O", "2i", 0.2438, 0.9512, 0.8824], ["O", "2i", 0.4389, 0.4592, 0.331], ["O", "2i", 0.4419, 0.8405, 0.307]], "relaxed_in": "r²SCAN+U+rVV10 (U = 2.3 eV on Co)", "starting_structure": "a measured one from the Crystallography Open Database"}, "ground_state": {"method": "r²SCAN+U+rVV10", "program": "dft", "energy_above_hull_meV_per_atom": 89}, "notes_on_the_results": {"notes": ["By their coarse meshes of k-points, the list's energies can be several meV off.", "Spins are parallel out to 3.21 Å, and opposed in all of the Co–Co pairs at 4.79 Å and in all at 5.47 Å. The spins form (111) layers 1.5 to 3.0 Å apart, two up and two down.", "This is the lowest state found from 17 collinear starts. The list's distances and energies, per Co, are from rougher runs with fewer k-points, on the structure relaxed from parallel spins. With the full k-points, and relaxed only where that promised a gain, this state lies 1.6 meV per Co below parallel spins. Relaxing this order promised next to no gain, so its structure is the one to which the parallel start relaxed. The list leaves out further states, from −0.9 up.", "The electrons with a U may settle in several states, and this is the lowest that a search found in this cell."]}}